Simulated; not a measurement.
{"formula": "K3Rh2Cl9", "space_group": "P6_3/mmc", "property": "refractive index and optical absorption", "method": {"name": "r²SCAN+rVV10 by independent particles, moved to HSE06's gap, without excitons, local fields, phonons or spin–orbit coupling", "program": "dft", "known_error": "In our tests on 54 crystals with direct gaps over 1.2 eV, it missed the refractive index measured below the gap by 3% on average, while Abbe numbers were about a quarter too high, and absorption near the edge was often only half the measured."}, "notes": ["If this gap lies between the filled and the empty d levels of Rh, excitations within that shell can absorb light far below it.", "The onsets share the error of HSE06's gap. In our tests on 13 compounds of Ru, Rh or Os without moments, to which it gave under 2.3 eV, HSE06's gap was always wider than the measured one, by 0.35 eV on average.", "The remaining notes are on the crystal's structure and ground state.", "In our tests on compounds of Rh, Ir, Pd, Pt or Au with oxygen or a halogen, the gap in r²SCAN+rVV10 was typically 30 to 50% narrower than HSE06's, which may itself be too wide."], "caution": "Some of these results are doubtful; see the notes after them.", "values": {"refractive_index_at_long_wavelengths": 1.91, "electronic_permittivity": 3.65, "refractive_index_at_589_nm": 1.98, "refractive_index_at_589_nm_by_polarisation": {"across c": 1.96, "along c": 2.01}, "birefringence_at_long_wavelengths": 0.044, "birefringence_at_589_nm": 0.053, "abbe_number": 17, "onset_of_direct_absorption_at_1_per_μm_eV": 3.04, "onset_above_band_gap_eV": 0.1, "onset_of_direct_absorption_at_10_per_μm_eV": 4.58, "direct_absorption_at_589_nm_per_μm": 0, "efficiency_of_an_ideal_solar_cell_0.5_μm_thick_by_direct_absorption_percent": 4.0}, "structure": {"cell": {"a": 6.757, "c": 17.454}, "sites": [["K", "2b", 0, 0, 0.25], ["K", "4f", "1/3", "2/3", 0.0635], ["Rh", "4f", "1/3", "2/3", 0.6629], ["Cl", "6h", 0.5075, 0.015, 0.25], ["Cl", "12k", 0.1714, 0.3428, 0.5884]], "relaxed_in": "r²SCAN+rVV10", "starting_structure": "a guess, made by putting other elements into another crystal's structure, and relaxing or resizing it with learned potentials"}, "ground_state": {"method": "r²SCAN+rVV10", "program": "dft", "energy_above_hull_meV_per_atom": 2, "magnetic_order": "none"}, "notes_on_the_results": {"notes": ["Every transition is moved up by 1.33 eV, which makes the least direct gap 2.94 eV, as in HSE06. That is also its band gap.", "The transition across r²SCAN+rVV10's least direct gap, at M, is forbidden or nearly so: its Kane energy 2|p|²/m is under 0.01 eV. The first transition at that point whose mean Kane energy is 1 eV or more lies 1.99 eV higher.", "The polarisations' onsets lie close together: their spread, from where one reaches 1 per μm to where all do, is 0.02 eV.", "Up to 10 eV, the mean ε₂, smoothed by 0.1 eV, has peaks of 5.0 at 5.3 eV and 5.0 at 6.4 eV.", "Sunlight (AM1.5G) offers 2.2 mA/cm² above the band gap of 2.94 eV, of which a film 500 nm thick on a mirror, with no reflection at its front, absorbs 1.6. With only the radiative loss of a perfect absorber with that gap, a film's efficiency would be 4.0%.", "Spin–orbit coupling, which is left out, narrows the band gap by 0.06 eV, and may move the onsets by as much.", "The remaining notes are on the crystal's structure and ground state.", "The crystal's relaxation began in space group P6_3/m with 28 atoms in the primitive cell, and ended within 0.03 Å of the higher symmetry of space group P6_3/mmc."]}, "run_times": {"this_property": ["HSE06 single point with band energies (28 atoms, 32 k-points, bands at 2 k-points): 52 s on 32 vCPUs (Intel Xeon).", "r²SCAN+rVV10 single point with independent-particle optics (28 atoms, 32 k-points, 270 bands, k·p interpolation between the k-points): 3.5 min on 4 vCPUs (Intel Xeon).", "r²SCAN+rVV10 single point with independent-particle optics (28 atoms, 32 k-points, 1 k-point for the optics, 69 empty bands): 22 s on 16 vCPUs (Intel Xeon).", "Together these used 48 vCPU-minutes."]}}